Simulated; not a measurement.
{"formula": "YScC", "space_group": "P2_1/m", "property": "magnetic ground state among collinear orders", "method": {"name": "r²SCAN+rVV10", "program": "dft", "known_error": "On metals with no moment on V to Ni or in an f shell in our tests, it told rightly whether a magnet has a net moment or is an antiferromagnet in 4 of 7, gave moments to 7 of 18 that have no magnetic order, and made weak magnets' moments several times too large. Its competing phases and elements may have used any of our builds. Put on one zero, their energies agreed within 0.13 meV per atom in nine of ten, but about one magnetic run in fifty ended in another state."}, "notes": ["The moments are spins alone, and a site's is that within a sphere whose radius is about 0.4 of its atom's shortest bond."], "caution": "Some of these results are doubtful; see the notes after them.", "values": {"magnetic_order": "ferromagnetic", "kind_of_order_is_decided_in_this_method": false, "net_moment_μB_per_formula_unit": 0.29, "magnetisation_T": 0.056, "site_moments_μB": {"Sc": 0.04}, "spin_polarisation_at_fermi_level_percent": -6, "list_of_orders": [{"order": "parallel spins", "energy_meV_per_magnetic_atom": 0}, {"order": "no moments", "energy_meV_per_magnetic_atom": 13.3}]}, "structure": {"cell": {"a": 6.011, "b": 3.467, "c": 6.259, "beta": 110.09}, "sites": [["Y", "2e", 0.002, 0.25, 0.2703], ["Sc", "2e", 0.4917, 0.25, 0.7057], ["C", "2e", 0.7358, 0.25, 0.4949]], "relaxed_in": "r²SCAN+rVV10", "starting_structure": "a calculated one from the Alexandria database"}, "ground_state": {"method": "r²SCAN+rVV10", "program": "dft", "energy_above_hull_meV_per_atom": 32}, "notes_on_the_results": {"notes": ["By their coarse meshes of k-points, the list's energies can be several meV off.", "The polarisation is averaged over about 0.1 eV, and is negative since it favours the minority spin.", "Another structure of this formula, one from Alexandria in space group C2/m, lies 19 meV per atom below the crystal.", "The magnetic order is undecided, since no order with opposed spins was tried. The values are for parallel spins. DFT often gives a metal weak moments that the real one lacks, so this one's may not be real.", "This is the lowest state found from two collinear starts. The list's distances and energies, per Y or Sc atom, are from rougher runs with fewer k-points, on the structure relaxed from parallel spins. With the two compared states relaxed and with the full k-points, the best other state lies 13.7 meV per Y or Sc atom higher. Most of the moment lies outside the spheres of the atoms that count as magnetic, so these energies aren't couplings between those atoms' spins."]}}